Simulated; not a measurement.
{"formula": "YCu3Si2", "space_group": "C2/m", "property": "plasma frequency and Fermi velocity", "method": {"name": "r²SCAN", "program": "The DFT code and BoltzTraP2 26.3.1", "known_error": "In our tests on 28 metals, its plasma frequencies missed the measured ones by 13% in the median and were mostly too high, most of all in the magnets Fe and FeSn, at 1.7 and 2.6 times the measured."}, "notes": ["BoltzTraP2 interpolated the bands from 908 irreducible k-points. The sums over the Fermi surface are at 300 K, without spin–orbit coupling. The plasma frequency is Drude's, unscreened. All electrons are taken to have one mean free path λ, which isn't calculated. Correlations that make electrons heavier are left out."], "values": {"plasma_frequency_eV": 4.05, "rms_fermi_velocity_1e5_m_per_s": 6.19, "resistivity_times_mean_free_path_1e-16_ohm_m2": 19.7, "lowest_plasma_frequency_eV": 3.31, "highest_plasma_frequency_eV": 4.69, "resistivity_times_mean_free_path_along_best_axis_1e-16_ohm_m2": 15.6, "resistivity_times_mean_free_path_along_worst_axis_1e-16_ohm_m2": 26.2}, "structure": {"cell": {"a": 14.559, "b": 3.89, "c": 7.098, "beta": 115.2}, "sites": [["Y", "4i", 0.1513, 0, 0.0706], ["Cu", "4i", 0.0365, 0, 0.3699], ["Cu", "4i", 0.3152, 0, 0.5513], ["Cu", "4i", 0.4044, 0, 0.3238], ["Si", "4i", 0.1906, 0, 0.6825], ["Si", "4i", 0.4805, 0, 0.8247]], "relaxed_in": "r²SCAN", "starting_structure": "a calculated one from the Alexandria database"}, "ground_state": {"method": "r²SCAN", "program": "dft", "energy_above_hull_meV_per_atom": 56, "magnetic_order": "none"}, "notes_on_the_results": {"notes": ["The plasma frequency is 4.69 eV along b, 4.02 at 4° from a and 3.31 at 4° from the normal to the ab plane, with a root mean square of 4.05. On their own k-mesh, these sums have 0.25 states per eV and atom at the Fermi level.", "The resistivity times λ is 15.6 × 10⁻¹⁶ Ω m² along b, 20.2 at 2° from a and 26.2 at 2° from the normal to the ab plane, with a harmonic mean of 19.7."]}, "run_times": {"this_property": ["r²SCAN single point with band energies, 5 runs (12 atoms, 240 k-points): from 14 s (bands at 121 k-points) to 28 s (bands at 908 k-points) on 16 vCPUs (AMD EPYC), summing to 1.8 min.", "BoltzTraP2, band interpolation and Boltzmann transport, 3 runs (12 atoms, 6 bands): from 5 s (121 irreducible k-points) to 7 s (908 irreducible k-points) on 4 vCPUs (Intel Xeon), summing to 18 s.", "Together these used 31 vCPU-minutes."]}}